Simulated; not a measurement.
{"formula": "Sc5NiPd4", "space_group": "P4/mmm", "property": "plasma frequency and Fermi velocity", "method": {"name": "r²SCAN", "program": "The DFT code and BoltzTraP2 26.3.1", "known_error": "In our tests on 28 metals, its plasma frequencies missed the measured ones by 13% in the median and were mostly too high, most of all in the magnets Fe and FeSn, at 1.7 and 2.6 times the measured."}, "notes": ["BoltzTraP2 interpolated the bands from 5220 irreducible k-points. The sums over the Fermi surface are at 300 K, without spin–orbit coupling. The plasma frequency is Drude's, unscreened. All electrons are taken to have one mean free path λ, which isn't calculated. Correlations that make electrons heavier are left out."], "structure": {"cell": {"a": 3.259, "c": 16.408}, "sites": [["Sc", "1a", 0, 0, 0], ["Sc", "2g", 0, 0, 0.2033], ["Sc", "2g", 0, 0, 0.407], ["Ni", "1d", 0.5, 0.5, 0.5], ["Pd", "2h", 0.5, 0.5, 0.102], ["Pd", "2h", 0.5, 0.5, 0.3045]], "relaxed_in": "r²SCAN", "starting_structure": "a calculated one from the Alexandria database"}, "values": {"plasma_frequency_eV": 6.13, "rms_fermi_velocity_1e5_m_per_s": 6.39, "resistivity_times_mean_free_path_1e-16_ohm_m2": 8.67, "lowest_plasma_frequency_eV": 5.91, "highest_plasma_frequency_eV": 6.23, "resistivity_times_mean_free_path_along_best_axis_1e-16_ohm_m2": 8.31, "resistivity_times_mean_free_path_along_worst_axis_1e-16_ohm_m2": 9.5}, "ground_state": {"method": "r²SCAN", "program": "dft", "energy_above_hull_meV_per_atom": 4, "magnetic_order": "none"}, "notes_on_the_results": {"notes": ["The plasma frequency is 6.23 eV in the ab plane and 5.91 along c, with a root mean square of 6.13. On their own k-mesh, these sums have 0.61 states per eV and atom at the Fermi level.", "The resistivity times λ is 8.31 × 10⁻¹⁶ Ω m² in the ab plane and 9.50 along c, with a harmonic mean of 8.67."]}, "run_times": {"this_property": ["r²SCAN single point with band energies (10 atoms, 288 k-points, bands at 56 k-points): 20 s on 4 vCPUs (AMD EPYC).", "r²SCAN single point with band energies, 15 runs (10 atoms, 288 k-points): from 12 s (bands at 128 k-points) to 32 s (bands at 1,044 k-points) on 16 vCPUs (AMD EPYC), summing to 6.0 min.", "BoltzTraP2, band interpolation and Boltzmann transport, 5 runs (10 atoms, 10 bands): from 9 s (56 irreducible k-points) to 29 s (1,965 irreducible k-points) on 4 vCPUs (AMD EPYC), summing to 72 s.", "BoltzTraP2, band interpolation and Boltzmann transport (10 atoms, 10 bands, 5,220 irreducible k-points): 3.1 min on 32 vCPUs (AMD EPYC).", "Together these used 3.4 vCPU-hours."]}}